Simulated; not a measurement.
{"formula": "AgHg2BSe4", "space_group": "I-4", "property": "quasiparticle band gap", "method": {"name": "G₀W₀ from HSE06 with the DFT code's correction for the incomplete basis, without phonons or spin–orbit coupling, but for the values that name the coupling", "program": "The DFT code, with the basis correction from", "known_error": "In our tests on 27 compounds of Ag, G₀W₀ from HSE06 with the basis correction and the self-energy's diagonal alone missed 14 measured band gaps by 0.3 eV on average (by 11% in the median) and by 0.8 at worst, and was too wide in 13 and too narrow in 1. It lay from 0.01 eV above to 1.25 eV above the 13 measured optical gaps, which excitons can lower, and differed from them by 20% in the median. Spin–orbit coupling was included in 1 of those tests."}, "notes": ["For the gap with spin–orbit coupling, each band edge is moved as the coupling moves it in r²SCAN."], "values": {"band_gap_eV": 0.91, "gap_type": "direct", "valence_top_at": "Γ", "conduction_bottom_at": "Γ", "least_direct_gap_eV": 0.91, "numerical_error_eV": 0.26, "quasiparticle_weight_at_valence_top": 0.75, "quasiparticle_weight_at_conduction_bottom": 0.78, "gap_between_the_same_states_in_HSE06_eV": 0.67, "gap_between_the_same_states_with_bare_exchange_eV": 5.7, "band_gap_with_spin_orbit_eV": 0.85, "least_direct_gap_with_spin_orbit_eV": 0.85}, "structure": {"cell": {"a": 5.777, "c": 11.376}, "sites": [["Ag", "2a", 0, 0, 0], ["Hg", "2b", 0, 0, 0.5], ["Hg", "2c", 0, 0.5, 0.25], ["B", "2d", 0, 0.5, 0.75], ["Se", "8g", 0.1994, 0.2916, 0.8583]], "relaxed_in": "r²SCAN+rVV10", "starting_structure": "a calculated one from the Alexandria database"}, "ground_state": {"method": "r²SCAN+rVV10", "program": "dft", "energy_above_hull_meV_per_atom": 49, "band_gap_eV": 0.1, "band_gap_with_spin_orbit_eV": 0.0, "magnetic_order": "none"}, "notes_on_the_results": {"notes": ["On 64 k-points, with the screening and the empty bands cut off at 100 eV, G₀W₀'s gap is an unconverged 0.71 eV between the final edge states. Extrapolating the mesh, from 32 and 64 points, changes that by +0.06 eV. The DFT code's own correction for the incomplete basis, taken from two further runs on that finer mesh, one without it and one with it and with the program's own choice of bands and screening cutoff, changes it by +0.14 eV. The numerical error is about ±0.26 eV, mostly from the basis. The basis's share of that error isn't measured for this crystal, but is taken as 40% of the correction, and at least 0.25 eV.", "The compact d levels of Ag converge very slowly with the basis in GW, so where they form a band edge, the gap rests on the DFT code's correction for that basis, and may be off by a few tenths of an eV.", "With the coupling, r²SCAN's least direct gap is 0.06 eV. Its bands are taken not to be inverted, since the states on the gap's two sides don't exchange their weights on the elements.", "As is usual, this G₀W₀ takes only the self-energy's diagonal, and linearises the quasiparticle equation. The weights Z are from the runs without the basis correction.", "The DFT code gives the quasiparticle levels and their correction for the basis, and our own scripts extrapolate them in k-points and interpolate them onto a denser mesh of k-points."]}, "run_times": {"this_property": ["G₀W₀@HSE06 quasiparticle energies with their ground state, 2 runs (8 atoms, 494 bands, 100 eV screening cutoff): 38 s (4×4×4 k-mesh) and 41 s (32 k-points) on 16 vCPUs.", "r²SCAN+rVV10 single point with band energies, 2 runs (8 atoms, 128 k-points): 7 s (bands at 1 k-point) and 21 s (bands at 11 k-points) on 4 vCPUs (Intel Xeon).", "G₀W₀@HSE06 quasiparticle energies without the basis correction, with their ground state (8 atoms, 4×4×4 k-mesh, 494 bands, 100 eV screening cutoff): 4.3 min on 4 vCPUs (Intel Xeon).", "G₀W₀@HSE06 quasiparticle energies with the basis correction, with their ground state (8 atoms, 4×4×4 k-mesh, 321 bands, 100 eV screening cutoff): 4.5 min on 4 vCPUs (Intel Xeon).", "r²SCAN single point, 2 runs (8 atoms): 8 s (4×4×4 k-mesh) and 18 s (200 k-points) on 4 vCPUs (AMD EPYC).", "r²SCAN single point with band energies, 5 runs (8 atoms): from 6 s (75 k-points, bands at 9 k-points) to 29 s (128 k-points, bands at 97 k-points) on 4 vCPUs, summing to 66 s.", "r²SCAN+SOC single point with band energies (8 atoms, 75 k-points, with a search for the band edges over many further k-points): 2.2 min on 4 vCPUs (Intel Xeon 6975P-C).", "r²SCAN+SOC single point with band energies (8 atoms, 75 k-points, bands at 9 k-points): 17 s on 16 vCPUs (Intel Xeon).", "Together these used 77 vCPU-minutes."]}}